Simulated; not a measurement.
{"formula": "RbTmS2", "space_group": "R-3m", "property": "lattice thermal conductivity", "of": {"temperature_K": 300}, "method": {"name": "the phonons' Boltzmann equation with three-phonon, four-phonon and isotope scattering, and wave-like tunnelling between branches, on forces from r²SCAN+rVV10", "program": "Our DFT code, phono3py 4.13 and FourPhonon 1.3, with our own scripts for the force constants", "known_error": "In our test of r²SCAN near 300 K on 44 crystals that are bonded in three dimensions, it lay typically 13% above single crystals' measured values and 50% above polycrystals', and one in ten was off by a factor of 2."}, "notes": ["The conductivity is a mean over directions, for the perfect lattice as it is at 0 K, whether or not that survives to this temperature.", "The force constants were fitted to the forces in 108 randomly displaced supercells, with Born charges found by perturbation theory in our DFT code with r²SCAN.", "The strongest bonds set the cubic forces' share, which says little of a loosely held atom.", "The carriers' medians are weighted by the heat that each mode carries, and that of the free path needn't be the product of the other two. These medians follow whichever modes still carry the heat, so more scattering can raise them.", "Branches are counted from the lowest at each wavevector.", "The phonons' mesh has 3,969 wavevectors, and a listed mode's share of the heat is that of all its equivalent wavevectors together. The modes nearest Γ also stand for the longer waves that the mesh misses, so their shares, and those of the lowest frequencies, depend on the mesh.", "Tunnelling between branches is in the conductivity, and is left out of the shares of the heat and of the medians.", "The grains' walls are taken to scatter every phonon. The values by axis within one grain include tunnelling.", "The 4f levels of Tm, which scatter phonons and hold heat in a real crystal, are left out.", "Wavevectors q are in the reciprocal axes of the conventional cell.", "Our tests of these vibrations against measurement had no crystal with a partly filled 4f shell in the core.", "The remaining notes are on the crystal's structure and ground state.", "Tm is calculated as trivalent, with its 4f electrons held in the core, so their moment and levels are left out. Its PAW file is pslibrary's, regenerated with an added f projector that was set by agreement with VASP.", "Tm's empty 4f level may really lie below the conduction band, and narrow the gap.", "The gap in r²SCAN+rVV10 is usually too narrow, unless a real 4f level lies inside it."], "structure": {"cell": {"a": 3.978, "c": 22.794}, "sites": [["Rb", "3a", 0, 0, 0], ["Tm", "3b", 0, 0, 0.5], ["S", "6c", 0, 0, 0.2304]], "relaxed_in": "r²SCAN+rVV10", "starting_structure": "a measured one from the Crystallography Open Database"}, "values": {"conductivity_W_per_m_K": 5.0, "conductivity_by_axis_W_per_m_K": {"a": 5.9, "b": 5.9, "c": 3.2}, "isotopically_pure_conductivity_W_per_m_K": 5.1, "conductivity_in_100_nm_grains_W_per_m_K": 3.6, "conductivity_by_axis_within_one_100_nm_grain_W_per_m_K": {"a": 4.3, "b": 4.3, "c": 2.1}, "frequency_below_which_heat_is_carried_in_100_nm_grains_cm-1": {"50%": 66, "90%": 120}, "percent_of_heat_by_the_lowest_three_branches_in_100_nm_grains": 68, "lattice_thermal_diffusivity_mm2_per_s": 3.3, "isochoric_heat_capacity_MJ_per_m3_K": 1.5, "heat_carriers": {"median_free_path_nm": 29, "median_speed_km_per_s": 2.0, "median_lifetime_ps": 14, "percent_of_heat_capacity_that_carries_half_the_heat": 3.6}, "frequency_below_which_heat_is_carried_cm-1": {"50%": 59, "90%": 107}, "percent_of_heat_by_frequency_cm-1": {"0 to 25": 16, "25 to 50": 23, "50 to 75": 31, "75 to 100": 18, "100 to 125": 6, "125 to 150": 1, "150 to 175": 0, "175 to 200": 0, "200 to 225": 2, "over 225": 4}, "percent_of_heat_by_branch": {"1": 29, "2": 23, "3": 23, "4": 4, "5": 12, "6": 3, "7 to 12": 6}, "modes_that_carry_the_most_heat": [{"branch": 3, "at": "q = (1/21, 0, 0)", "equivalent_wavevectors": 6, "frequency_cm-1": 21, "speed_km_per_s": 4.5, "lifetime_ps": 58, "percent_of_heat": 2.7}, {"branch": 1, "at": "q = (0, 1/21, 1/3)", "equivalent_wavevectors": 6, "frequency_cm-1": 17, "speed_km_per_s": 2.6, "lifetime_ps": 140, "percent_of_heat": 2.0}, {"branch": 3, "at": "q = (0, 0, 1/3)", "equivalent_wavevectors": 2, "frequency_cm-1": 21, "speed_km_per_s": 4.2, "lifetime_ps": 110, "percent_of_heat": 1.8}, {"branch": 2, "at": "q = (1/21, 0, 1/3)", "equivalent_wavevectors": 6, "frequency_cm-1": 17, "speed_km_per_s": 2.6, "lifetime_ps": 120, "percent_of_heat": 1.7}, {"branch": 2, "at": "q = (1/21, 0, 0)", "equivalent_wavevectors": 6, "frequency_cm-1": 12, "speed_km_per_s": 2.8, "lifetime_ps": 82, "percent_of_heat": 1.4}, {"branch": 3, "at": "q = (1/21, 1/21, 0)", "equivalent_wavevectors": 6, "frequency_cm-1": 35, "speed_km_per_s": 4.2, "lifetime_ps": 37, "percent_of_heat": 1.2}, {"branch": 3, "at": "q = (0, 1/21, 1/3)", "equivalent_wavevectors": 6, "frequency_cm-1": 27, "speed_km_per_s": 4.0, "lifetime_ps": 36, "percent_of_heat": 1.1}, {"branch": 3, "at": "q = (0, 2/21, 1/3)", "equivalent_wavevectors": 6, "frequency_cm-1": 42, "speed_km_per_s": 3.9, "lifetime_ps": 40, "percent_of_heat": 0.9}], "heat_capacity_weighted_anharmonic_linewidth_percent_of_frequency": 1.5, "cubic_forces_at_classical_thermal_displacements_percent_of_harmonic": 20, "four_phonon_percent_of_heat_carrying_phonons_scattering": 12, "tunnelling_percent_of_conductivity": 1}, "ground_state": {"method": "r²SCAN+rVV10", "program": "our DFT code", "energy_above_hull_meV_per_atom": 0, "magnetic_order_without_4f_moments": "none"}, "notes_on_the_results": {"notes": ["The conductivity would be 16% higher without four-phonon scattering, and 5% lower in the relaxation-time approximation.", "Our own correction for the longest sound waves, which phono3py's mesh samples poorly, gives 6% of the conductivity.", "By the fitted force constants, the lowest optical mode at Γ is 75 cm⁻¹, moving the atoms mostly perpendicular to c, with 71% of its kinetic energy on Rb and 28% on Tm; and the lowest mode of the waves that double the cell, at q = (0, 0, 3/2), is 41 cm⁻¹, moving the atoms mostly perpendicular to c, with 80% of its kinetic energy on Tm and 20% on S. A mode can be low because its atoms are heavy, so these shares needn't show which atom is held most loosely.", "A separate calculation of its harmonic spectrum, by frozen waves, found no imaginary mode at its own wavevectors."]}, "run_times": {"this_property": ["Drawing of randomly displaced supercells: 1 s on 4 vCPUs (Intel Xeon).", "Our DFT code, r²SCAN+rVV10 single point, 42 runs: from 8 s (32 atoms, 2×2×2 k-mesh) to 22 s (32 atoms, 24 k-points) on 16 vCPUs (AMD EPYC), summing to 8.6 min.", "Our DFT code, r²SCAN+rVV10 single point, 70 runs: from 9 s (16 atoms, 2×2×2 k-mesh) to 25 s (28 atoms, 8 k-points) on 4 vCPUs (AMD EPYC), summing to 19 min.", "Our DFT code, r²SCAN DFPT permittivity and Born charges with their ground state (4 atoms, 100 k-points, 240-point k-mesh for the field's response in a reduced basis, 1,920-point k-mesh for the sum of the electric susceptibility): 2.4 min on 4 vCPUs (AMD EPYC).", "phono3py and FourPhonon, phonon Boltzmann transport with three-phonon scattering and randomly sampled four-phonon processes, after a fit of force constants to given forces (4 atoms, 3,969 three-phonon q-points): 4.8 min on 16 vCPUs (AMD EPYC).", "Together these used 5.0 vCPU-hours."]}}